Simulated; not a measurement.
{"formula": "HfCu", "space_group": "P4mm", "property": "plasma frequency and Fermi velocity", "method": {"name": "r²SCAN", "program": "The DFT code and BoltzTraP2 26.3.1", "known_error": "In our tests on 28 metals, its plasma frequencies missed the measured ones by 13% in the median and were mostly too high, most of all in the magnets Fe and FeSn, at 1.7 and 2.6 times the measured."}, "notes": ["BoltzTraP2 interpolated the bands from 288 irreducible k-points. The sums over the Fermi surface are at 300 K, without spin–orbit coupling. The plasma frequency is Drude's, unscreened. All electrons are taken to have one mean free path λ, which isn't calculated. Correlations that make electrons heavier are left out.", "These are the figures of the magnetic order that is given, and can change much with that order."], "caution": "The crystal's structure or ground state is in some doubt; see the notes after the results.", "values": {"plasma_frequency_eV": 3.0, "rms_fermi_velocity_1e5_m_per_s": 3.08, "resistivity_times_mean_free_path_1e-16_ohm_m2": 19.2, "lowest_plasma_frequency_eV": 2.15, "highest_plasma_frequency_eV": 3.34, "resistivity_times_mean_free_path_along_best_axis_1e-16_ohm_m2": 15.8, "resistivity_times_mean_free_path_along_worst_axis_1e-16_ohm_m2": 33.5}, "structure": {"cell": {"a": 3.224, "c": 9.661}, "sites": [["Hf", "1a", 0, 0, 0], ["Hf", "1a", 0, 0, 0.3422], ["Hf", "1b", 0.5, 0.5, 0.5536], ["Cu", "1a", 0, 0, 0.7169], ["Cu", "1b", 0.5, 0.5, 0.1623], ["Cu", "1b", 0.5, 0.5, 0.8423]], "relaxed_in": "r²SCAN", "starting_structure": "a calculated one from the Alexandria database"}, "ground_state": {"method": "r²SCAN", "program": "dft", "energy_above_hull_meV_per_atom": 44, "magnetic_order": "antiferromagnetic", "kind_of_order_is_decided_in_this_method": false}, "notes_on_the_results": {"notes": ["The plasma frequency is 3.34 eV in the ab plane and 2.15 along c, with a root mean square of 3.00. On their own k-mesh, these sums have 0.61 states per eV and atom at the Fermi level.", "The resistivity times λ is 15.8 × 10⁻¹⁶ Ω m² in the ab plane and 33.5 along c, with a harmonic mean of 19.2.", "The remaining notes are on the crystal's structure and ground state.", "Another structure of this formula, one built by analogy with a form of HfAu, in space group P4/nmm, lies 20 meV per atom below the crystal.", "The magnetic order is undecided, since the lowest states are too close to rank with confidence. DFT often gives a metal weak moments that the real one lacks, so this one's may not be real."]}, "run_times": {"this_property": ["r²SCAN single point with band energies, 5 runs (12 atoms, 484 k-points, spin-polarised): from 49 s (bands at 56 k-points) to 2.2 min (bands at 126 k-points) on 16 vCPUs, summing to 7.8 min.", "BoltzTraP2, band interpolation and Boltzmann transport, 3 runs (12 atoms, 14 bands): from 5 s (126 irreducible k-points) to 6 s (288 irreducible k-points) on 4 vCPUs (Intel Xeon), summing to 17 s.", "Together these used 2.1 vCPU-hours."]}}